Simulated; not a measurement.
{"formula": "RhSnS3", "space_group": "P2_1/m", "property": "Bader charges", "method": {"name": "r²SCAN+rVV10, with Bader's analysis of the density", "program": "our DFT code", "known_error": "In our tests on over 100 crystals, our DFT code's and VASP's mean charges of an element differed by 0.01 e in the median, and by about 0.3 e at most, in perchlorates, where our DFT code's match a calculation with all the electrons."}, "notes": ["Sites are numbered by element in the order of the structure's list, and are given only where an element's atoms differ by 0.05 e or more.", "A Bader charge is not an oxidation state: in a salt it's usually smaller, and in an alloy it also counts how the atoms share the space.", "Our own script averages the atoms' charges, and gives any maximum of the density on a bond between two like atoms of a non-metal or metalloid to those atoms.", "Electrons between the atoms, as in an electride, count as an atom's unless the density has a maximum there.", "The values leave out spin–orbit coupling."], "structure": {"cell": {"a": 6.312, "b": 3.631, "c": 8.632, "beta": 90.89}, "sites": [["Rh", "2e", 0.0817, 0.25, 0.1721], ["Sn", "2e", 0.4152, 0.25, 0.7982], ["S", "2e", 0.0533, 0.25, 0.6792], ["S", "2e", 0.3866, 0.25, 0.3386], ["S", "2e", 0.7887, 0.25, 0.9877]], "relaxed_in": "r²SCAN+rVV10", "starting_structure": "a calculated one from the Alexandria database"}, "values": {"mean_charges_e": {"Rh": 0.58, "Sn": 1.32, "S": -0.64}, "charges_of_unlike_sites_e": {"S1": -0.54, "S2": -0.71, "S3": -0.67}, "mean_basin_volumes_Å3": {"Rh": 14.2, "Sn": 17.4, "S": 22.4}}, "ground_state": {"method": "r²SCAN+rVV10", "program": "our DFT code", "energy_above_hull_meV_per_atom": 89, "magnetic_order": "none"}, "run_times": {"this_property": ["Our DFT code, r²SCAN+rVV10 single point with Bader charges (10 atoms, 432 k-points): 13 s on 16 vCPUs (AMD EPYC)."]}}